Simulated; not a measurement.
{"formula": "C4N2S2BrCl", "space_group": "Pnma", "property": "electric field gradients and quadrupole couplings", "method": {"name": "r²SCAN+rVV10", "program": "dft", "known_error": "In our tests on 74 crystals, 83 quadrupole couplings of various elements lay typically 10% from the measured ones, and within 25% four times in five, though small ones can be far off."}, "notes": ["The gradients are for atoms at rest. Vzz is the tensor's principal value of largest size. A coupling is the size of eQVzz/h, for the isotope's tabulated quadrupole moment Q (Stone, IAEA, INDC(NDS)-0833, 2021). A site's number counts its element's sites in the structure's order."], "caution": "Some of these results are doubtful; see the notes after them.", "values": {"sites": {"C1": {"Vzz_1e21_V_per_m2": -3.34, "asymmetry": 0.13}, "C2": {"Vzz_1e21_V_per_m2": 3.2, "asymmetry": 0.66}, "C3": {"Vzz_1e21_V_per_m2": 1.54, "asymmetry": 0.84}, "C4": {"Vzz_1e21_V_per_m2": -1.72, "asymmetry": 0.24}, "N1": {"Vzz_1e21_V_per_m2": -6.6, "asymmetry": 0.47, "isotope": "14N", "quadrupole_coupling_size_MHz": 3.26, "highest_NQR_line_MHz": 2.83}, "N2": {"Vzz_1e21_V_per_m2": -8.17, "asymmetry": 0.22, "isotope": "14N", "quadrupole_coupling_size_MHz": 4.04, "highest_NQR_line_MHz": 3.25}, "S1": {"Vzz_1e21_V_per_m2": -20.4, "asymmetry": 0.88, "isotope": "33S", "quadrupole_coupling_size_MHz": 34.2, "highest_NQR_line_MHz": 19.2}, "S2": {"Vzz_1e21_V_per_m2": -26.1, "asymmetry": 0.91, "isotope": "33S", "quadrupole_coupling_size_MHz": 43.8, "highest_NQR_line_MHz": 24.7}, "Br": {"Vzz_1e21_V_per_m2": 81.1, "asymmetry": 0.05, "isotope": "79Br", "quadrupole_coupling_size_MHz": 605, "highest_NQR_line_MHz": 303}, "Cl": {"Vzz_1e21_V_per_m2": 36.8, "asymmetry": 0.13, "Vzz_axis": "towards a neighbouring C", "isotope": "35Cl", "quadrupole_coupling_size_MHz": 72.7, "highest_NQR_line_MHz": 36.5}}}, "structure": {"cell": {"a": 8.039, "b": 6.639, "c": 13.521}, "sites": [["C", "4c", 0.0085, 0.25, 0.0617], ["C", "4c", 0.1788, 0.25, 0.0799], ["C", "4c", 0.2933, 0.25, 0.9054], ["C", "4c", 0.3058, 0.25, 0.0122], ["N", "4c", 0.3644, 0.25, 0.4461], ["N", "4c", 0.4253, 0.25, 0.8512], ["S", "4c", 0.011, 0.25, 0.448], ["S", "4c", 0.1036, 0.25, 0.5924], ["Br", "4c", 0.2348, 0.25, 0.2163], ["Cl", "4c", 0.1043, 0.25, 0.8468]], "relaxed_in": "r²SCAN+rVV10", "starting_structure": "a measured one from the Crystallography Open Database"}, "ground_state": {"method": "r²SCAN+rVV10", "program": "dft", "energy_above_hull_meV_per_atom": 356, "magnetic_order": "none"}, "notes_on_the_results": {"notes": ["Among the atoms of Cl, Vzz lies along 2 different directions.", "By Löwdin's projections, Cl's p orbital along the axis of Vzz holds 1.23 electrons, and the two across it 1.91 each on average. These counts move charge from anions to cations, so they compare only between sites with like neighbours, and to about 0.03 electron. In our tests such counts followed large changes of a gradient, but not always those of about 10%.", "Where the asymmetry is near 1, Vzz's sign and axis say little.", "The remaining notes are on the crystal's structure and ground state.", "In our tests on crystals of molecules, so narrow a gap in r²SCAN+rVV10 was typically 25 to 40% narrower than HSE06's, which may itself be too narrow."]}, "run_times": {"this_property": ["r²SCAN+rVV10 single point with electric field gradients (40 atoms, 60 k-points): 17 s on 16 vCPUs (AMD EPYC).", "r²SCAN+rVV10 single point (40 atoms, 60 k-points): 24 s on 16 vCPUs (AMD EPYC).", "Together these used 11 vCPU-minutes."]}}